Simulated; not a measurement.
{"formula": "C9H6IN", "space_group": "P2_1/c", "property": "effective masses", "method": {"name": "r²SCAN+rVV10 without spin–orbit coupling or phonons, as the bare bands' conductivity masses, averaged over each edge's carriers at 300 K", "program": "The DFT code and BoltzTraP2 26.3.1", "known_error": "We have no test on crystals of molecules or on bands as narrow as its electrons', whose masses depend strongly on the functional, and whose real carriers often hop as small polarons."}, "notes": ["A carrier's mass is the harmonic mean over directions.", "The distance to the next band is the least at one k-point, among the states within 0.1 eV of the edge.", "A density-of-states mass gives the effective density of states at 300 K, and can lie under the conductivity mass where a band isn't parabolic.", "Spin–orbit coupling on its heavy atoms can change the masses markedly.", "The remaining notes are on the crystal's structure and ground state.", "In a crystal of molecules, the gap in r²SCAN+rVV10 was typically 35 to 45% narrower than by G₀W₀ in our tests."], "values": {"electron_mass_mₑ": 3.0, "electron_masses_by_direction_mₑ": {"along b": 2.4, "along a": 2.6, "normal to the ab plane": 5.3}, "electron_density_of_states_mass_mₑ": 2.7, "effective_density_of_conduction_states_at_300_K_per_cm3": 1.1e+20, "conduction_bottom_at": "Γ", "distance_to_the_next_conduction_band_eV": 0.0, "hole_mass_mₑ": 1.4, "hole_masses_by_direction_mₑ": {"along b": 0.74, "at 4° from c": 1.3, "at 4° from the normal to the bc plane": 9.6}, "hole_density_of_states_mass_mₑ": 1.6, "effective_density_of_valence_states_at_300_K_per_cm3": 5.2e+19, "valence_top_at": "Γ", "distance_to_the_next_valence_band_eV": 0.02}, "structure": {"cell": {"a": 14.077, "b": 4.169, "c": 15.346, "beta": 119.94}, "sites": [["C", "4e", 0.0639, 0.2102, 0.1215], ["C", "4e", 0.0812, 0.1253, 0.2171], ["C", "4e", 0.1401, 0.1101, 0.6122], ["C", "4e", 0.173, 0.2292, 0.3024], ["C", "4e", 0.236, 0.499, 0.1983], ["C", "4e", 0.2517, 0.0792, 0.7956], ["C", "4e", 0.3193, 0.6847, 0.1963], ["C", "4e", 0.4081, 0.7182, 0.7852], ["C", "4e", 0.4141, 0.6954, 0.3765], ["H", "4e", -0.01, 0.1298, 0.0552], ["H", "4e", 0.0214, -0.0225, 0.2229], ["H", "4e", 0.128, 0.0503, 0.5386], ["H", "4e", 0.188, 0.1665, 0.3768], ["H", "4e", 0.4734, 0.5759, 0.787], ["H", "4e", 0.4845, 0.7273, 0.947], ["N", "4e", 0.3398, 0.522, 0.3828], ["I", "4e", 0.3143, 0.6828, 0.5613]], "relaxed_in": "r²SCAN+rVV10", "starting_structure": "a measured one from the Crystallography Open Database"}, "ground_state": {"method": "r²SCAN+rVV10", "program": "dft", "energy_above_hull_meV_per_atom": 277, "magnetic_order": "none"}, "notes_on_the_results": {"notes": ["The remaining notes are on the crystal's structure and ground state.", "Its volume ends 6% smaller than in the measured structure from which it began. The calculation leaves out thermal and zero-point expansion."]}, "run_times": {"this_property": ["r²SCAN+rVV10 single point with band energies, 6 runs (68 atoms, 18 k-points): from 25 s (bands at 92 k-points) to 4.3 min (bands at 320 k-points) on 16 vCPUs, summing to 7.7 min.", "BoltzTraP2, band interpolation and Boltzmann transport (68 atoms, 8 bands, 401 irreducible k-points): 10 s on 4 vCPUs (Intel Xeon).", "Together these used 2.1 vCPU-hours."]}}